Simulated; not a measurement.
{"formula": "GaP", "space_group": "F-43m", "property": "a dopant's or impurity's charge states, levels and formation energy", "of": {"defect": "S on P's site"}, "series": ["Guests on P's site in GaP (F-43m)", "S on P's site in different crystals"], "results": {"r²SCAN": {"method": {"name": "r²SCAN supercell at one k-point, searched from several starting structures in PBEsol, corrected for its size, and set against HSE06's band edges, with the energies of the states that are stable or nearly so from a larger supercell of 128 atoms", "program": "VASP 6.6.1 for the supercells and the alignment of the band edges, and our DFT code for the host's permittivities, gap in HSE06 and competing phases, with our own scripts for the search, the relaxations and the size correction", "known_error": "As it's run here, 16 levels of single donors were 0.12 eV from measured ones on average, or 39% of their mean depth. It gave no value for 4 more, which may be the harder ones. The tests of the method as it's run here weren't blind: the calculation, and our rules for which values count, were refined after results on those cases had been seen, though nothing was fitted to them. With earlier builds and no larger supercell, a blind test missed our pass mark on 20 donors, whose depths were 0.15 eV from measured ones on average (75% of the mean depth). Formation energies were checked only for 8 interstitial 3d metals in Si, and were 0.43 eV (16%) from measured ones on average, and mostly too low.", "formation_energies": "They are VASP's, all lowered by 0.03 eV, which is our DFT code's difference from it on single points at a charge of +1, each with its own elements. That is because VASP's PAW files here are lighter."}, "values": {"host_band_gap_in_HSE06_eV": 2.26, "stable_charges": [1, 0], "transition_levels": [{"charges": "+1/0", "above_valence_band_eV": 2.25, "below_conduction_band_eV": 0.01, "kind": "probably a shallow donor"}], "formation_energy_with_fermi_level_at_valence_band_top_eV": {"+1": -0.63, "0": 1.62, "-1": 3.91}, "formation_energy_with_fermi_level_in_mid_gap_eV": 0.5, "growth_for_these_energies": {"favours_the_defect": "most", "chemical_potentials_from_elements_at_0_K_eV": {"S": -1.55, "P": -1.05}, "in_equilibrium_with": ["solid GaS from the Materials Project"]}, "unpaired_electrons": {"+1": 0, "0": 1}}, "bader_charges": {"method": "Bader's partition of r²SCAN's density in our DFT code, on VASP's structures and spins, in units of e. They are usually much smaller than formal charges.", "by_the_cell's_charge": {"+1": {"guest": -0.95, "atom_that_it_replaces": -0.92, "nearest_neighbours": [{"element": "Ga", "count": 4, "mean_charge": 0.99, "in_the_perfect_crystal": 0.92}]}, "0": {"guest": -0.95, "atom_that_it_replaces": -0.92, "nearest_neighbours": [{"element": "Ga", "count": 4, "mean_charge": 0.95, "in_the_perfect_crystal": 0.92}]}}}, "second_code": {"method": "Our DFT code repeated the stable states in r²SCAN as single points on VASP's structures and spins, with its own PAW files and its own energies of the elements. It then searched each for a lower electronic state, with the spin free and the atoms held. The structures, the band edges, any change in a larger supercell and any hydrogen-like estimate are taken from the first calculation, so those aren't checked.", "levels_above_valence_band": {"(+1/0)": {"VASP_eV": 2.25, "dft_eV": 2.26, "difference_as_percent_of_the_gap": 0.3}}, "formation_energy_from_the_elements_in_mid_gap": {"VASP_eV": 0.03, "dft_eV": 0.0}, "search_by_charge": {"+1": "It found no state more than 0.05 eV lower.", "0": "It found no state more than 0.05 eV lower."}}}, "HSE06": {"method": {"name": "HSE06 supercell at one k-point, with the atoms relaxed from where r²SCAN left them after a search in PBEsol, and corrected for its size, with r²SCAN's changes of energy in a larger supercell of 128 atoms", "program": "Our DFT code, after the semilocal runs in VASP 6.6.1, with our own scripts for the search, the relaxations and the size correction", "known_error": "As it's run here, 19 levels of single donors were 0.10 eV from measured ones on average, or 32% of their mean depth. It gave no value for 1 more, which may be the harder ones. The tests of the method as it's run here weren't blind: the calculation, and our rules for which values count, were refined after results on those cases had been seen, though nothing was fitted to them. With an earlier build of VASP, no larger supercell and the atoms held, a blind test missed our pass mark on 20 donors, whose depths were 0.13 eV from measured ones on average (59% of the mean depth)."}, "values": {"host_band_gap_eV": 2.26, "stable_charges": [1, 0], "transition_levels": [{"charges": "+1/0", "above_valence_band_eV": 2.18, "below_conduction_band_eV": 0.08, "doubt": "One of its states may have a widely spread carrier, so it is less sure"}]}}, "DD-RSH-CAM": {"method": {"name": "DD-RSH-CAM supercell at one k-point, with the atoms relaxed from where r²SCAN left them after a search in PBEsol, and corrected for its size, with r²SCAN's changes of energy in a larger supercell of 128 atoms", "program": "Our DFT code, after the semilocal runs in VASP 6.6.1, with our own scripts for the search, the relaxations and the size correction", "known_error": "As it's run here, 20 levels of single donors were 0.15 eV from measured ones on average, or 50% of their mean depth, and mostly too deep. The tests of the method as it's run here weren't blind: the calculation, and our rules for which values count, were refined after results on those cases had been seen, though nothing was fitted to them. With an earlier build of VASP, no larger supercell and the atoms held, a blind test missed our pass mark on 17 donors, whose depths were 0.19 eV from measured ones on average (79% of the mean depth)."}, "values": {"host_band_gap_eV": 2.31, "stable_charges": [1, 0], "transition_levels": [{"charges": "+1/0", "above_valence_band_eV": 2.2, "below_conduction_band_eV": 0.12, "doubt": "One of its states may have a widely spread carrier, so it is less sure"}]}}}, "agreement": "The functionals r²SCAN, HSE06 and DD-RSH-CAM agree that this defect can turn positive (a donor level), and that it is stable at a charge of +1 and 0. A level counts here however deep it is, and needn't dope the crystal. The one level that can be compared is (+1/0): r²SCAN, HSE06 and DD-RSH-CAM put it 100%, 96% and 95% of the way up their gaps, and differ by 5% of the gap. These results aren't independent: the hybrids start from r²SCAN's structures and spins, or from each other's, and try no other charge, and r²SCAN takes HSE06's band edges.", "formation_energy_from_the_elements_in_mid_gap": {"about": "The guest comes from its element at 0 K, and any atom that it replaces returns to its own, so no compound limits their chemical potentials. The Fermi level is in the middle of HSE06's gap, and each method has its own lowest charge there. The elements have r²SCAN's structures and magnetic orders in each method, but for weak moments and moves worth under 0.05 eV, and any change that r²SCAN found in a larger supercell is added in each. Unless it's noted otherwise, the r²SCAN and rev-vdW-DF2 values are VASP's, shifted by our DFT code's difference from it on single points in r²SCAN. The HSE06 value comes from the same code and supercells as its levels, with no dispersion forces. The rev-vdW-DF2 value comes from single points in VASP on r²SCAN's structures and spins, at each charge within 0.5 eV of the lowest in r²SCAN. HSE06's and rev-vdW-DF2's formation energies haven't been checked against measurements.", "r²SCAN": {"program": "VASP, shifted towards our DFT code", "charge": 1, "energy_eV": 0.0}, "HSE06": {"program": "our DFT code", "charge": 1, "energy_eV": -0.01, "by_charge_with_fermi_level_at_valence_band_top_eV": {"+1": -1.14, "0": 1.04}}, "rev-vdW-DF2": {"program": "VASP, shifted towards our DFT code", "charge": 1, "energy_eV": -0.02}, "agreement": {"on_the_sign": "too near zero to tell", "spread_eV": 0.02}}, "explaining_quantities": {"about": "These are for the first supercell, and the charges that came out stable, except those whose energy is only an estimate. Each functional relaxes from the last one's structure, and stops once it's predicted to gain under 8 meV more (16 in r²SCAN, after its first step), so distances may be a few hundredths of an Å off its own minimum, or still the last one's. One k-point can split bonds that should be equal, by as much as 6% for a soft centre in a narrow gap, and so a splitting of that size doesn't show a real distortion. A guest's move off its site may be false too. Orbitals are Kohn–Sham ones at the supercell's one k-point, which misses the band edges, and count from that functional's own valence-band top with no correction for the cell's charge, so they aren't transition levels. The nearest atoms needn't all be bonded.", "host_band_edges_on_r²SCAN's_structure_with_the_mean_potentials_aligned": {"r²SCAN": {"valence_band_top_eV": 0.0, "conduction_band_bottom_eV": 1.85}, "HSE06": {"valence_band_top_eV": -0.25, "conduction_band_bottom_eV": 2.01}}, "host_static_permittivity_in_r²SCAN_principal_values": [11.4, 11.4, 11.4], "r²SCAN": {"moments_and_shares": "within VASP's atomic spheres", "nearest_atoms_of_the_replaced_atom_Å": {"Ga": [2.36, 2.36, 2.36, 2.36]}, "by_charge": {"+1": {"no_atom_moved_in_this_functional": true, "nearest_atoms_Å": {"Ga": [2.43, 2.43, 2.46, 2.46]}, "guest_off_its_site_Å": 0.02, "largest_move_of_a_host_atom_Å": 0.09, "the_cell's_moment_μB": 0, "highest_filled_orbital": {"eV": -0.2, "percent_on_the_guest": 1}, "lowest_empty_orbital": {"eV": 2.05, "percent_on_the_guest": 11}}, "0": {"no_atom_moved_in_this_functional": true, "nearest_atoms_Å": {"Ga": [2.42, 2.42, 2.44, 2.45]}, "guest_off_its_site_Å": 0.04, "largest_move_of_a_host_atom_Å": 0.08, "the_cell's_moment_μB": 1, "moment_on_the_guest_μB": 0.05, "highest_filled_orbital": {"eV": 1.99, "percent_on_the_guest": 11}, "lowest_empty_orbital": {"eV": 2.19, "percent_on_the_guest": 7}}}}, "HSE06": {"moments_and_shares": "Hirshfeld's and Voronoi's, in our DFT code", "nearest_atoms_of_the_replaced_atom_Å": {"Ga": [2.36, 2.36, 2.36, 2.36]}, "by_charge": {"+1": {"no_atom_moved_in_this_functional": true, "nearest_atoms_Å": {"Ga": [2.43, 2.43, 2.46, 2.46]}, "guest_off_its_site_Å": 0.02, "largest_move_of_a_host_atom_Å": 0.09, "the_cell's_moment_μB": 0, "highest_filled_orbital": {"eV": -0.26, "percent_on_the_guest": 1}, "lowest_empty_orbital": {"eV": 2.52, "percent_on_the_guest": 7}}, "0": {"no_atom_moved_in_this_functional": true, "nearest_atoms_Å": {"Ga": [2.42, 2.42, 2.44, 2.45]}, "guest_off_its_site_Å": 0.04, "largest_move_of_a_host_atom_Å": 0.08, "the_cell's_moment_μB": 1, "moment_on_the_guest_μB": 0.09, "highest_filled_orbital": {"eV": 2.19, "percent_on_the_guest": 9}, "lowest_empty_orbital": {"eV": 2.64, "percent_on_the_guest": 4}}}}, "DD-RSH-CAM": {"moments_and_shares": "Hirshfeld's and Voronoi's, in our DFT code", "nearest_atoms_of_the_replaced_atom_Å": {"Ga": [2.36, 2.36, 2.36, 2.36]}, "by_charge": {"+1": {"no_atom_moved_in_this_functional": true, "nearest_atoms_Å": {"Ga": [2.43, 2.43, 2.46, 2.46]}, "guest_off_its_site_Å": 0.02, "largest_move_of_a_host_atom_Å": 0.09, "the_cell's_moment_μB": 0, "highest_filled_orbital": {"eV": -0.25, "percent_on_the_guest": 1}, "lowest_empty_orbital": {"eV": 2.6, "percent_on_the_guest": 6}}, "0": {"no_atom_moved_in_this_functional": true, "nearest_atoms_Å": {"Ga": [2.42, 2.42, 2.44, 2.45]}, "guest_off_its_site_Å": 0.04, "largest_move_of_a_host_atom_Å": 0.08, "the_cell's_moment_μB": 1, "moment_on_the_guest_μB": 0.08, "highest_filled_orbital": {"eV": 2.14, "percent_on_the_guest": 7}, "lowest_empty_orbital": {"eV": 2.69, "percent_on_the_guest": 4}}}}}, "structure": {"host": {"relaxed_in": "r²SCAN", "relaxed_by": "our DFT code", "cell": {"a": 5.452}, "sites": [["Ga", "4a", 0, 0, 0], ["P", "4c", 0.25, 0.25, 0.25]], "starting_structure": "a measured one from the Crystallography Open Database"}, "defect_in_r²SCAN": {"supercell_vectors_Å": [[-8.178, 0.0, 8.178], [0.0, 8.178, 8.178], [-8.178, 8.178, 0.0]], "the_16_nearest_atoms_from_the_guest_by_charge_Å": {"+1": [["Ga", 1.41, -1.39, 1.41], ["Ga", -1.41, -1.39, -1.41], ["Ga", 1.41, 1.44, -1.41], ["Ga", -1.41, 1.44, 1.41], ["P", 2.73, -2.71, -0.01], ["P", 0.01, -2.71, -2.73], ["P", -2.73, -2.71, 0.01], ["P", -0.02, -2.71, 2.73], ["P", 2.73, 0.0, -2.73], ["P", -2.73, 0.0, 2.73], ["P", 2.73, 0.04, 2.73], ["P", -2.73, 0.04, -2.73], ["P", 2.73, 2.75, 0.02], ["P", 0.02, 2.75, 2.73], ["P", -2.73, 2.75, -0.02], ["P", -0.02, 2.75, -2.73]], "0": [["Ga", -1.41, -1.38, -1.4], ["Ga", 1.41, -1.38, 1.41], ["Ga", -1.41, 1.41, 1.41], ["Ga", 1.42, 1.41, -1.41], ["P", 0.01, -2.69, -2.73], ["P", -2.72, -2.69, 0.01], ["P", 2.73, -2.69, -0.01], ["P", -0.01, -2.7, 2.73], ["P", -2.72, 0.05, -2.73], ["P", 2.73, 0.05, 2.73], ["P", -2.73, 0.03, 2.73], ["P", 2.73, 0.03, -2.73], ["P", 0.0, 2.76, -2.72], ["P", -2.72, 2.76, -0.01], ["P", 0.0, 2.76, 2.72], ["P", 2.73, 2.76, 0.0]]}}}, "notes": {"on all the methods": ["Charges from +1 to −1 were calculated, in a supercell of 54 atoms whose images lie 11.6 Å apart. There, at one mean-value k-point, away from Γ, VASP relaxed 35 defect structures with PBEsol, and then, with r²SCAN, the best at each charge that the defect held. A relaxation stops, often at its first step in the second functional, once it is predicted to gain under 4 meV more in the first or 8 meV in the second (16 after its first step), and that gain is counted. One that runs out of steps may have up to 50 meV left. The size correction (after Kumagai and Oba) uses a static permittivity of 11.4. Of the structures in PBEsol, 20 began from random distortions, at charges of +1, 0 and −1. Where PBEsol left other forms near the best there, the lowest few were relaxed in r²SCAN too. Last, two in PBEsol began from the best structure of a nearby charge. That stage, with its finds carried to nearby charges, lowered the first supercell's own state by 0.25 eV at −1.", "Only the nearest neighbours are listed, so longer bonds may be left out.", "Every value leaves out spin–orbit coupling, which in r²SCAN narrows the host's gap by 0.03 eV (1%).", "The host was relaxed with its symmetry kept. On a coarser k-mesh that both codes took, VASP's gap with the supercell's PAW files differs from our DFT code's in HSE06 by +0.000 eV (+0.0%), and in DD-RSH-CAM by +0.011 eV (+0.5%).", "DD-RSH-CAM's share of exact exchange comes from the electronic permittivity in r²SCAN, and wasn't made self-consistent. Fitted to the screening in the random-phase approximation on r²SCAN's bands, its inverse range is 1.25 Å⁻¹.", "The search can still miss a lower structure. In 91 settled defects of a random sample, twelve further random starting structures at each charge that they held lowered the least energy at some Fermi level by over 0.1 eV in 11, in r²SCAN's first supercell. The median of those falls was 0.4 eV (17% of the gap), and the largest 1.9 eV. Counting unstable charges too, 27 of 424 states fell by over 0.1 eV. This record's values include no such further random structures.", "At a charge of −1, the stage with random starts replaced the search's earlier state, for a gain of under 0.5 eV. That earlier state didn't go on to any larger supercell or hybrid, where it could be the lower. ", "To scale any error here, 0.1 eV is 4.4% of this crystal's gap in HSE06. The tests and other runs of ours that the methods' notes cite mostly used earlier builds of the programs."], "on r²SCAN": ["Aligned by the mean electrostatic potential, HSE06's valence-band top lies 0.25 eV below r²SCAN's, and its conduction-band bottom 0.16 eV above r²SCAN's, whose gap is 1.85 eV with the supercell's settings. Unless it is said below, a deep level stays put while those edges move, so its depth changes by that edge's shift.", "With r²SCAN, VASP also relaxed the states that are stable or nearly so in a larger supercell, of 128 atoms whose images lie 15.4 Å apart, and corrected them likewise. That changed their energies by 0.00 eV at +1, −0.04 eV at 0 and −0.03 eV at −1. The results include those changes, while the structures are the first cell's. Any other charge takes the change of the nearest one that was repeated. Counting from the valence-band top, the first cell alone gave (+1/0) not settled.", "No negative state was found to be stable in the gap (though the crossing (0/−1) lies only 0.03 eV inside the conduction band). At a charge of 0 the electron has a wide orbital made of the band's own states, so that electron's energy is counted from the conduction-band bottom, and moves with it from r²SCAN to HSE06.", "At a charge of +1, it has 4 Ga at 2.43 to 2.46 Å, where P had 4 Ga at 2.36 Å. At a charge of 0, with one unpaired electron and 57% of the atoms' spin on three Ga and one S, it has 4 Ga at 2.43 Å, where P had 4 Ga at 2.36 Å.", "At a charge of −1 it or the atoms near it can rearrange, but the best such structure that was found misses being stable by 0.03 eV where it comes nearest: it has 3 Ga at 2.37 Å, where P had 4 Ga at 2.36 Å (of which 1 Ga is now 3.59 Å away), and one Ga atom has moved 1.3 Å away from the defect's site.", "These further numbers aren't settled. At a charge of 0 the search for a trapped electron found one that is bound by 0.16 eV, but only 18% of it lies on its leading atom. The distortion that traps the electron costs 0.20 eV, so that its light would peak at 1.90 eV.", "With the Fermi level less than 0.63 eV above the valence-band top its energy is below zero, so it would form until it had pushed the Fermi level back.", "The level (+1/0) is probably shallow, since nearly all of its depth is the correction for the cell's size.", "The chemical potentials rest on energies at 0 K in r²SCAN, by our DFT code, of the elements, the host and any competing phases, each relaxed within its symmetry and searched for lower magnetic states in small cells. Those phases were picked from lists of known and predicted crystals by earlier calculations and learned potentials' estimates, so one may have been missed. Unmeasured cells that seem to be only the host with a little of the guest weren't counted.", "The formation energy depends only on the difference between the two chemical potentials, and other pairs may give the same."], "on HSE06": ["Our DFT code then relaxed the perfect cell and three of the defect's structures in HSE06, on the same lattice. The perfect cell's atoms hardly moved. The valence-band top is the perfect cell's highest level, moved by HSE06's step from its k-point to the true top, and the gap of 2.3 eV is HSE06's by our DFT code.", "A carrier that is widely spread in r²SCAN isn't shown to be localised in the hybrid. Such an electron's level is less sure.", "At each structure's end our DFT code searched for a lower electronic state, with the net spin free. The atoms were held in that search, so it can miss a state that is lower only once they have moved. For the states that count it found none more than 0.03 eV lower.", "With r²SCAN, VASP also relaxed the states that are stable or nearly so in a larger supercell, of 128 atoms whose images lie 15.4 Å apart, and corrected them likewise. That changed their energies by 0.00 eV at +1, −0.04 eV at 0 and −0.03 eV at −1. HSE06 wasn't run in that cell, and its energies at those charges are given the same changes. Any other charge takes the change of the nearest one that was repeated.", "As the Fermi level rises through the gap, the defect's charge goes from +1 to 0. (+1/0) lies 2.18 eV above the valence-band top and 0.08 eV below the conduction-band bottom. No negative state was found to be stable in the gap (though the crossing (0/−1) lies only 0.23 eV inside the conduction band).", "Counting from the valence-band top, the study from r²SCAN's energies, in the same gap, has (+1/0) at 2.25 eV.", "At a charge of +1, it has 4 Ga at 2.43 to 2.46 Å, where P had 4 Ga at 2.36 Å. At a charge of 0, with one unpaired electron and 47% of the atoms' spin on three Ga, one S and two P, it has 4 Ga at 2.43 Å, where P had 4 Ga at 2.36 Å.", "At a charge of −1 it can rearrange, but the best such structure that was found misses being stable by 0.23 eV where it comes nearest: it has 3 Ga at 2.36 Å, where P had 4 Ga at 2.36 Å (of which 1 Ga is now 3.54 Å away), and one Ga atom has moved 1.3 Å away from the defect's site.", "The defect's own relaxation in HSE06 gained 0.00 eV at +1, 0.00 eV at 0 and 0.02 eV at −1."], "on DD-RSH-CAM": ["Our DFT code then relaxed the perfect cell and three of the defect's structures in DD-RSH-CAM, on the same lattice. The perfect cell's atoms hardly moved. The valence-band top is the perfect cell's highest level, moved by DD-RSH-CAM's step from its k-point to the true top, and the gap of 2.3 eV is DD-RSH-CAM's by our DFT code. DD-RSH-CAM's share of exact exchange falls from 100% at short range to 11% at long range, which is the inverse of the crystal's electronic permittivity, and is half way between at 0.4 Å.", "A carrier is widely spread in the hybrid. Such an electron's level is less sure.", "At each structure's end our DFT code searched for a lower electronic state, with the net spin free. The atoms were held in that search, so it can miss a state that is lower only once they have moved. For the states that count it found none more than 0.03 eV lower.", "With r²SCAN, VASP also relaxed the states that are stable or nearly so in a larger supercell, of 128 atoms whose images lie 15.4 Å apart, and corrected them likewise. That changed their energies by 0.00 eV at +1, −0.04 eV at 0 and −0.03 eV at −1. DD-RSH-CAM wasn't run in that cell, and its energies at those charges are given the same changes. Any other charge takes the change of the nearest one that was repeated.", "As the Fermi level rises through the gap, the defect's charge goes from +1 to 0. (+1/0) lies 2.20 eV above the valence-band top and 0.12 eV below the conduction-band bottom. No negative state was found to be stable in the gap (though the crossing (0/−1) lies only 0.24 eV inside the conduction band).", "Counting from the valence-band top, the study from r²SCAN's energies, in HSE06's gap of 2.3 eV, has (+1/0) at 2.25 eV. That puts (+1/0) 0.01 eV below HSE06's conduction-band bottom.", "At a charge of +1, it has 4 Ga at 2.43 to 2.46 Å, where P had 4 Ga at 2.36 Å. At a charge of 0, with one unpaired electron and 45% of the atoms' spin on four Ga, one S and two P, it has 4 Ga at 2.43 Å, where P had 4 Ga at 2.36 Å.", "At a charge of −1 it can rearrange, but the best such structure that was found misses being stable by 0.24 eV where it comes nearest: it has 3 Ga at 2.36 Å, where P had 4 Ga at 2.36 Å (of which 1 Ga is now 3.50 Å away), and one Ga atom has moved 1.2 Å away from the defect's site.", "The defect's own relaxation in DD-RSH-CAM gained 0.00 eV at +1, 0.00 eV at 0 and 0.03 eV at −1. At a charge of 0 a carrier has a wide orbital, which in so small a cell gains up to 0.19 eV too much by exchange with itself, so it may be bound that much less."]}, "run_times": ["HSE06 single point, with a search for lower states, in our DFT code (54 atoms): 87 s on 8 vCPUs (AMD EPYC).", "HSE06 relaxation, with a search for lower states, in our DFT code, 4 runs (54 atoms): 44 to 555 s each on 8 vCPUs (AMD EPYC, Intel Xeon).", "HSE06 band edges of the host in our DFT code (2 atoms): 6 s on 16 vCPUs (AMD EPYC).", "DD-RSH-CAM single point, with a search for lower states, in our DFT code (54 atoms): 125 s on 8 vCPUs (AMD EPYC).", "DD-RSH-CAM relaxation, with a search for lower states, in our DFT code, 4 runs (54 atoms): 57 to 404 s each on 8 vCPUs (AMD EPYC, Intel Xeon).", "DD-RSH-CAM band edges of the host in our DFT code (2 atoms): 6 s on 16 vCPUs (AMD EPYC).", "HSE06 single point of a reference in our DFT code, 2 runs (4 to 32 atoms): 9 to 44 s each on 8 vCPUs (AMD EPYC).", "r²SCAN single point, with a search for lower states, in our DFT code, 3 runs (54 atoms): 28 to 175 s each on 8 vCPUs (AMD EPYC, Intel Xeon).", "r²SCAN single point of a reference in our DFT code, 2 runs (4 to 32 atoms): 3 to 5 s each on 8 vCPUs (AMD EPYC)."]}